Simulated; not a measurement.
{"title": "Selective deposition: MoCl₅ [molybdenum pentachloride] on a layer of the inhibitor hexyne [3-hexyne] on amorphous TiO₂ with 4.1 OH per nm²", "layer": {"each_molecule_binds_by": "hexyne + H* → C₆H₁₁*", "molecules_in_the_full_cell": 4, "molecules_per_nm2": 2.7, "note": "The layer is taken as given here, whether or not it would form and last at a process's temperature."}, "notation": "A star marks what is bound to the surface, and an inhibitor's group is written as its formula in square brackets.", "series": [{"series": "Selective deposition: MoCl₅ [molybdenum pentachloride] on a layer of hexyne [3-hexyne] on each surface", "what_changes": "the surface"}, {"series": "Selective deposition: each precursor on a layer of hexyne [3-hexyne] on amorphous TiO₂ with 4.1 OH per nm²", "what_changes": "the precursor"}, {"series": "Selective deposition: MoCl₅ [molybdenum pentachloride] on a layer of each inhibitor on amorphous TiO₂ with 4.1 OH per nm²", "what_changes": "the inhibitor"}], "method": {"slab": "The slab is a free film of fixed area, which a learned potential quenched from the melt and r²SCAN+rVV10 relaxed. Its lower part is held, and its back is bare. r²SCAN+rVV10 chose the places of three split water molecules on top, and found none of the potential's annealed forms lower. Learned potentials proposed the layer's packing. For this record DFT relaxed all but the 47 held atoms of the slab's 181 (Ti₃₆C₂₄H₄₆O₇₅), in a periodic cell of 13.00 by 13.00 Å at 120° (1.46 nm²) that is 30 Å high. Those atoms and that height are the full layer's.", "dft": "Plane-wave PAW DFT, with a cutoff of 540 eV (around which the plane waves fade out), the Γ point alone, Gaussian smearing of 0.01 eV and a dipole correction. Each gas is one molecule in a box, at the same cutoff. Structures were converged on r²SCAN+rVV10's own forces, to 0.05 eV/Å, or at worst 0.1, unless a doubt says otherwise, by our optimiser, in which a learned potential only chooses the next point. Each energy is then a single point with a search for lower electronic states, magnetic ones included. The values in HSE06-D3(BJ), optB88-vdW and rev-vdW-DF2 are such single points on r²SCAN+rVV10's structures, and not those methods' own minima or saddles.", "search": "The structures were proposed by the potential PET-MAD (PET-MAD-S 1.6, learned from r²SCAN without spin), with D3(BJ) added. For binding, the whole precursor was dropped on the layer from up to 32 starts, and the lowest were briefly annealed with the layer. A reaction's own start counts as bound too, unless the potential's way in to it has a hump that would hinder it. A lower start behind such a hump is noted, or listed as a reaction if it binds by over 1.8 eV. Each search's energies count from the lowest, in DFT, of a few forms of the layer alone, among them any lower one that it had itself made. These reactions were searched, unless a note says otherwise: the sort that is fastest on the clean face and up to two others, at the roomiest places that the layer leaves, and the likeliest of a few sorts of attack on the inhibitor. For each, the precursor was lowered into the layer from up to 32 starts, held with its bonds half made, and annealed. The lowest structures were climbed to saddles, or scanned along those bonds. Where the top was low, the precursor was also drawn back out by stages, to look for a higher point on its way in. DFT then converged the best path's top and its products, but didn't follow the path between them. A saddle has a negative curvature in DFT along the reacting bonds, and may have soft unstable motions besides. Where none was reached, the top is a structure that springs held, without the springs' energy, which can lie above or below the true saddle. Where the way in has a top too, the values are for the one whose free energy at 500 K is estimated to be higher, and each rate takes whichever is higher by its own method and temperature. One search or more was repeated with springs that keep the face's reacting atoms or the attacked inhibitor in place, as its first path had strayed. That can also bar a real path, such as one that pulls an atom out of the face. A second learned potential also annealed some of the best structures, and its structure is used where DFT found that clearly lower. A lower pose or path, or another reaction altogether, may exist.", "states": "All of these are r²SCAN+rVV10's, unless a key names another method. An atom's number is its place in the cell, and a bonded neighbour is any atom within about 1.3 times the sum of the covalent radii, which at a saddle can be a mere contact. Energies count from the surface before the step, with any arriving gas far away. Atoms' moments are Hirshfeld's. A slab's gap and edges are those of the whole thin slab at its k-points, surface states and underside included, so they aren't the material's own. The dipole is the whole cell's, and is positive where its positive end is on top. The room above a site is the mean distance to the inhibitors' nearest heavy atom from points 1.5, 3 and 4.5 Å above it, each counted up to 6 Å. Positions are those of the precursor and the atoms that hold it, with the vacuum along +z.", "rates": "Rates are by transition-state theory, from each named method's energies on r²SCAN+rVV10's structures, with a value for each temperature. The spread is the range of the methods' logarithms. rev-vdW-DF2 and optB88-vdW are close kin, so their agreement shows little. Gases are ideal, with their translation, rigid rotation, symmetry number and spin. Calculated vibrations are r²SCAN+rVV10's harmonic ones, of the whole molecule and of the surface's light atoms that it engages. A small imaginary one counts as real, and any under 50 cm⁻¹ is raised to that. Vibrations from the clean face are r²SCAN+rVV10's harmonic ones for the same sort of state without the inhibitor, so they leave out any entropy that crowding takes. Estimated vibrations come from a rule of ours, which turns a gas's rigid motions into soft vibrations and is fitted to calculated ones, so their prefactors are only typical ones. On 919 calculated states, most of them outside that fit, it misses the free energy's thermal part by 12% on average (about 13-fold in a rate at 280 °C), and by far more with bulky ligands, so it's shifted to match a like calculated state where there is one. Every site is taken to cover 0.2 nm², to match the calculated one, to ignore its neighbours and to trap each molecule that strikes it while it's empty. Desorption follows from that by detailed balance. “At once” marks a constant over kT/h, about 10¹³ s⁻¹, where this theory fails and no spread is given. A reaction's rate is how fast an unreacted site is converted for good, if that were its only reaction. A product can fall back until its by-product leaves, or until a further step uses it up, which is assumed to take a second. Only the time that a site spends unreacted is counted, so a rate can exceed that step's. The rate includes the wait for a molecule, so it can't exceed the collisions, and methods that all reach that limit may still differ on the barrier. Tunnelling, other conformers and a weakly bound molecule's free gliding are left out, so the spread isn't the whole error. These are single steps on an ideal face, and not rates of growth."}, "known_errors": ["This method's transition states missed our check against measurements: r²SCAN+rVV10 put 18 of 19, mostly of small molecules on silicon and metals, lower against the gas than experiments do, and was off by 0.38 eV on average (76% of their mean size, or 3.7 decades in a rate at 250 °C), and rev-vdW-DF2 by 0.30 eV (59%). A second check judged r²SCAN+rVV10's mean errors by pass marks that we fixed beforehand. Its measurements are mostly of small molecules, and its desorptions mostly of weakly bound ones, near 200 K. The 55 free-energy barriers to desorption from metals were 22% off, mostly too high, which passes, but is no better than guessing one value for all (rev-vdW-DF2 was 30% off, mostly too low, and misses). Without Au and Ag r²SCAN+rVV10's error is 32%, which would miss. The 31 on bare oxides and graphite were 18% off, which passes (rev-vdW-DF2 was 29% off, and misses). The 20 prefactors of desorption were 1.5 decades off, mostly too high, which only just passes, but is no better than guessing one value for all. The 16 free-energy barriers to a first reaction on metals were 26% off, mostly too low, which misses (rev-vdW-DF2 was 26% off, mostly too low, and misses). The 14 free-energy barriers to a layer's decomposition on metals were 51% off, mostly too high, which misses, and is no better than guessing one value for all (rev-vdW-DF2 was 50% off, and misses). The worst was four times too high, in a perfect layer that left its fragments no free site, and 3 more layers gave no value. The 10 chances that a precursor reacts at a collision were 4.2 decades off, too high in 8, which misses, and is no better than guessing one value for all (rev-vdW-DF2 was 4.0 decades off, too high in 8, and misses). About half of those references are our estimates from the dose that saturates a face, whereas the calculation is for its best site. The 12 chances that H₂ or CH₄ reacts at a collision with a metal were 1.6 decades off, too high in 12, which passes (rev-vdW-DF2 was 1.0 decades off, too high in 10, and passes). The 43 full layers' densities were 27% off, which misses. On metals the outcome was right for 42 of 43 molecules that react on heating, and 18 of 27 that leave whole, which misses. Another 5 of its slowest cases hadn't ended. No rate was checked for a precursor of Mo, Ru or Hf, on a native oxide, or for any precursor on a layer.", "The layer is one packing in a small periodic cell, on an ideal slab, and a missing molecule repeats in every cell. A real layer has a range of gaps, and boundaries and dirt, and can spread aside to make room. A co-reactant can also change it, as by hydrolysing a silane's remaining ligands. So these numbers don't say whether a real film grows. No barrier in a layer has been checked against a measurement.", "Forty cases on layers were searched again, from another seed and with twice the effort. In r²SCAN+rVV10, 76 bound states moved by 0.06 eV on average (5% of the binding), and three were lower by 0.2 to 0.9 eV. 126 reactions' tops moved by 0.15 eV (13% of their mean distance from the gas's level): 12 were lower by 0.2 to 1.3 eV, and 14 higher by 0.2 to 1.0. So the fastest rate at 250 °C moved over a hundredfold on 17 of 75 faces. Both searches share their potentials and their rules for sites, and can miss the same path.", "Outside the rates, energies are electronic ones, extrapolated to no smearing, with no zero-point, thermal or entropy terms and no spin–orbit coupling. They hold for this slab and coverage, and the slab's size wasn't varied for this case.", "These are calculated steps on ideal slabs, and no forecast of whether or where a film grows, even where the methods agree. A rule that we built on such steps called 22 of 50 published cases of selective deposition rightly (44%), where always saying “no selectivity” gets 25."], "on_the_full_layer": {"doubts": ["Some of these results are doubtful; see the notes after them."], "the_layer_alone": {"room_above_the_roomiest_site_Å": 3.0, "gap_eV": {"r²SCAN+rVV10": 1.36, "HSE06-D3(BJ)": 2.24}, "band_edges_from_the_vacuum_eV": {"r²SCAN+rVV10": {"highest_filled": -5.01, "lowest_empty": -3.65}, "HSE06-D3(BJ)": {"highest_filled": -5.49, "lowest_empty": -3.25}}, "dipole_e_Å": 1.08}, "binding": {"value": {"quantity": "adsorption energy of the whole precursor, which is negative where it binds", "eV": {"r²SCAN+rVV10": -0.99, "HSE06-D3(BJ)": -1.31, "optB88-vdW": -1.0, "rev-vdW-DF2": -0.66}, "agreement": "The slab's 4 methods with dispersion agree on the sign, and span 0.65 eV, or 66% of r²SCAN+rVV10's value."}, "held_by": "bonding of its Cl to the face's Ti", "shortest_distances_Å": {"its Cl to the face's Ti": 2.94}, "height_of_its_Mo_above_the_undisturbed_layer's_highest_heavy_atom_Å": -1.5, "bader_charge_of_the_bound_molecule_e": -0.62}, "reactions": [{"sort": "exchange of its Cl with the face's O–H", "equation": "O–H* + MoCl₅ → O–MoCl₄* + HCl"}, {"sort": "scission of its Mo–Cl bond", "equation": "MoCl₅ → MoCl₄* + Cl*"}, {"sort": "an attack across the C–O bond that anchors the inhibitor", "equation": "O–[C₆H₁₁]* + MoCl₅ → O–MoCl₄* + [C₆H₁₁]Cl"}], "rates": {"celsius": [250, 400, 550], "gas_pressure_Pa": 10, "log10_collisions_with_a_site_per_second": [4.1, 4.1, 4.0], "the_whole_molecule": {"vibrations": "estimated", "entropy_of_adsorption_J_per_mol_K_at_400_C_and_1_bar": -205, "desorption": {"log10_prefactor_per_second_at_400_C": 18.6, "arrhenius_activation_energy_eV_at_400_C": {"r²SCAN+rVV10": 0.9, "optB88-vdW": 0.91, "HSE06-D3(BJ)": 1.21}, "log10_rate_constant_per_second": {"r²SCAN+rVV10": [9.9, 11.8, 13.1], "rev-vdW-DF2": ["at once", "at once", "at once"], "optB88-vdW": [9.7, 11.7, 13.0], "HSE06-D3(BJ)": [6.8, 9.5, 11.1]}}, "log10_share_of_sites_taken_if_it_did_not_react": {"r²SCAN+rVV10": [-5.7, -7.7, -9.0], "rev-vdW-DF2": [-8.9, -10.2, -11.0], "optB88-vdW": [-5.6, -7.6, -8.9], "HSE06-D3(BJ)": [-2.7, -5.4, -7.1], "spread": [6.2, 4.8, 3.9]}}, "reactions": [{"equation": "O–H* + MoCl₅ → O–MoCl₄* + HCl"}, {"equation": "MoCl₅ → MoCl₄* + Cl*"}, {"equation": "O–[C₆H₁₁]* + MoCl₅ → O–MoCl₄* + [C₆H₁₁]Cl, where the inhibitor's group is in square brackets", "vibrations": "estimated", "over_its_transition_state_from_the_bound_molecule": {"log10_prefactor_per_second_at_400_C": 13.2, "log10_rate_constant_per_second": {"r²SCAN+rVV10": [0.3, 3.1, 5.0], "rev-vdW-DF2": [1.3, 3.9, 5.6], "optB88-vdW": [0.8, 3.5, 5.3], "HSE06-D3(BJ)": [-3.1, 0.5, 2.8], "spread": [4.4, 3.4, 2.8]}}, "log10_rate_per_site_per_second_if_it_were_the_only_reaction": {"r²SCAN+rVV10": [-5.5, -4.6, -4.0], "rev-vdW-DF2": [-7.7, -6.3, -5.4], "optB88-vdW": [-4.8, -4.1, -3.6], "HSE06-D3(BJ)": [-5.8, -4.9, -4.3], "spread": [2.9, 2.2, 1.8]}}]}, "notes_on_the_results": {"doubts": ["D3's coefficients for Mo switch near these structures, by a step of about 0.12 eV for each such atom, so HSE06-D3(BJ)'s values are less sure."]}}, "on_the_layer_with_one_molecule_missing": {"the_layer_alone": {"room_above_the_roomiest_site_Å": 4.0, "gap_eV": {"r²SCAN+rVV10": 1.26, "HSE06-D3(BJ)": 2.14}, "band_edges_from_the_vacuum_eV": {"r²SCAN+rVV10": {"highest_filled": -5.28, "lowest_empty": -4.03}, "HSE06-D3(BJ)": {"highest_filled": -5.77, "lowest_empty": -3.64}}, "dipole_e_Å": 0.76}, "binding": {"value": {"quantity": "adsorption energy of the whole precursor, which is negative where it binds", "eV": {"r²SCAN+rVV10": -1.45, "HSE06-D3(BJ)": -1.44, "optB88-vdW": -1.36, "rev-vdW-DF2": -1.16}, "agreement": "The slab's 4 methods with dispersion agree on the sign, and span 0.29 eV, or 20% of r²SCAN+rVV10's value."}, "held_by": "bonding of its Mo to an inhibitor's C and bonding of its Cl to the face's Ti", "shortest_distances_Å": {"its Cl to the face's Ti": 2.65, "its Mo to an inhibitor's C": 2.38}, "height_of_its_Mo_above_the_undisturbed_layer's_highest_heavy_atom_Å": -1.1, "bader_charge_of_the_bound_molecule_e": -0.61}, "reactions": [{"sort": "exchange of its Cl with the face's O–H", "equation": "O–H* + MoCl₅ → O–MoCl₄* + HCl"}, {"sort": "scission of its Mo–Cl bond", "equation": "MoCl₅ → MoCl₄* + Cl*", "outcome": "DFT converged a saddle. On the way in between the inhibitors, the potential found no hump that lay above both its own top of the reaction and a level 1.1 eV under the gas.", "doubts": ["Some of these results are doubtful; see the notes after them."], "values": [{"quantity": "energy of the saddle, from the layer and the gas apart", "eV": {"r²SCAN+rVV10": -1.09, "HSE06-D3(BJ)": -1.35, "optB88-vdW": -1.15, "rev-vdW-DF2": -0.84}, "agreement": "The slab's 4 methods with dispersion agree on the sign, and span 0.51 eV, or 47% of r²SCAN+rVV10's value."}, {"quantity": "barrier, from the bound precursor to the saddle", "eV": {"r²SCAN+rVV10": 0.36, "HSE06-D3(BJ)": 0.09, "optB88-vdW": 0.22, "rev-vdW-DF2": 0.32}, "agreement": "The slab's 4 methods with dispersion span 0.27 eV, or 75% of r²SCAN+rVV10's value."}, {"quantity": "that top less the same reaction's on the clean face, each from its own reactants apart, in its own cell and at its own best site, which needn't be the same one", "eV": {"r²SCAN+rVV10": 0.32, "HSE06-D3(BJ)": 0.22, "optB88-vdW": 0.15, "rev-vdW-DF2": 0.27}, "agreement": "The slab's 4 methods with dispersion agree on the sign, and span 0.17 eV, or 53% of r²SCAN+rVV10's value."}, {"quantity": "reaction energy with all the products on the surface, from the layer and the gas apart", "eV": {"r²SCAN+rVV10": -1.41, "HSE06-D3(BJ)": -1.49, "optB88-vdW": -1.44, "rev-vdW-DF2": -1.13}, "agreement": "The slab's 4 methods with dispersion agree on the sign, and span 0.36 eV, or 26% of r²SCAN+rVV10's value."}], "states": [{"state": "the reaction's top", "energy_eV": -1.09, "lengths_Å": {"Mo166–O71": 1.84, "Cl167–Ti100": 2.35, "Mo166–Cl167": 3.07, "O71–Ti100": 2.54}, "height_of_its_Mo_above_the_undisturbed_layer's_highest_heavy_atom_Å": -2.6, "bonded_neighbours_Å": {"O71": "Mo166 1.84, Ti43 1.89", "Ti100": "O113 1.78, O89 1.80, O11 1.89, O50 2.22, Cl167 2.35", "Mo166": "O71 1.84, Cl170 2.25, Cl171 2.27, Cl169 2.33, Cl168 2.34", "Cl167": "Ti100 2.35"}, "bader_charges_e": {"O71": -1.1, "Ti100": 2.26, "Mo166": 2.21, "Cl167": -0.63}, "moments_muB": {"cell": 1.0, "Mo166": 0.79}, "gap_eV": {"r²SCAN+rVV10": 0.41, "HSE06-D3(BJ)": 1.16}, "dipole_e_Å": 0.54}, {"state": "the products on the surface", "energy_eV": -1.41, "lengths_Å": {"Mo166–O71": 1.93, "Cl167–Ti100": 2.35, "Mo166–Cl167": 4.01, "O71–Ti100": 2.24}, "height_of_its_Mo_above_the_undisturbed_layer's_highest_heavy_atom_Å": -2.7, "bonded_neighbours_Å": {"O71": "Ti43 1.87, Ti100 2.24, Mo166 1.93", "Ti100": "O89 1.76, O11 1.88, O113 1.97, O50 2.12, O71 2.24, Cl167 2.35", "Mo166": "O71 1.93, O113 2.17, Cl170 2.26, Cl171 2.28, Cl169 2.32, Cl168 2.35", "Cl167": "Ti100 2.35"}, "bader_charges_e": {"O71": -1.15, "Ti100": 2.29, "Mo166": 2.26, "Cl167": -0.62}, "moments_muB": {"cell": 1.0, "Mo166": 0.81}, "gap_eV": {"r²SCAN+rVV10": 0.38, "HSE06-D3(BJ)": 1.07}, "dipole_e_Å": 0.52}], "notes_on_the_results": {"doubts": ["Its saddle wasn't followed down to the reactants and the products.", "Its saddle is so flat that the precursor's and the reacting atoms' vibrations show no unstable mode, so it may be only a shoulder."]}}, {"sort": "an attack across the C–O bond that anchors the inhibitor", "equation": "O–[C₆H₁₁]* + MoCl₅ → O–MoCl₄* + [C₆H₁₁]Cl"}], "rates": {"celsius": [250, 400, 550], "gas_pressure_Pa": 10, "log10_collisions_with_a_site_per_second": [4.1, 4.1, 4.0], "the_whole_molecule": {"vibrations": "estimated", "entropy_of_adsorption_J_per_mol_K_at_400_C_and_1_bar": -176, "desorption": {"log10_prefactor_per_second_at_400_C": 17.1, "arrhenius_activation_energy_eV_at_400_C": {"r²SCAN+rVV10": 1.44, "rev-vdW-DF2": 1.15, "optB88-vdW": 1.36, "HSE06-D3(BJ)": 1.43}, "log10_rate_constant_per_second": {"r²SCAN+rVV10": [3.1, 6.3, 8.2], "rev-vdW-DF2": [5.9, 8.4, 10.0], "optB88-vdW": [3.9, 6.9, 8.7], "HSE06-D3(BJ)": [3.2, 6.3, 8.3], "spread": [2.8, 2.1, 1.8]}}, "log10_share_of_sites_taken_if_it_did_not_react": {"r²SCAN+rVV10": [0.0, -2.2, -4.2], "rev-vdW-DF2": [-1.8, -4.3, -5.9], "optB88-vdW": [-0.2, -2.8, -4.7], "HSE06-D3(BJ)": [0.0, -2.2, -4.2], "spread": [1.8, 2.1, 1.7]}}, "reactions": [{"equation": "O–H* + MoCl₅ → O–MoCl₄* + HCl"}, {"equation": "MoCl₅ → MoCl₄* + Cl*", "note": "By r²SCAN+rVV10 at 250 °C its product mostly falls back, so its rate rests on the assumed further step, and would be higher if that is quicker.", "vibrations": "from the clean face and estimated", "over_its_transition_state_from_the_bound_molecule": {"log10_prefactor_per_second_at_400_C": 11.7, "log10_rate_constant_per_second": {"r²SCAN+rVV10": [6.9, 7.9, 8.6], "rev-vdW-DF2": [7.2, 8.2, 8.9], "optB88-vdW": [8.2, 9.0, 9.5], "HSE06-D3(BJ)": [9.5, 10.0, 10.3], "spread": [2.6, 2.1, 1.7]}}, "log10_rate_per_site_per_second_if_it_were_the_only_reaction": {"r²SCAN+rVV10": [-2.2, -4.0, -5.8], "rev-vdW-DF2": [-3.8, -6.1, -7.5], "optB88-vdW": [-1.2, -3.8, -5.6], "HSE06-D3(BJ)": [-1.3, -3.4, -5.3], "spread": [2.6, 2.7, 2.2]}}, {"equation": "O–[C₆H₁₁]* + MoCl₅ → O–MoCl₄* + [C₆H₁₁]Cl, where the inhibitor's group is in square brackets", "vibrations": "calculated and estimated", "over_its_transition_state_from_the_bound_molecule": {"log10_prefactor_per_second_at_400_C": 11.6, "log10_rate_constant_per_second": {"r²SCAN+rVV10": [-3.4, -0.1, 2.1], "rev-vdW-DF2": [-2.3, 0.8, 2.8], "optB88-vdW": [-2.3, 0.8, 2.8], "HSE06-D3(BJ)": [-3.6, -0.2, 1.9], "spread": [1.3, 1.0, 0.9]}}, "log10_rate_per_site_per_second_if_it_were_the_only_reaction": {"r²SCAN+rVV10": [-3.5, -2.3, -2.1], "rev-vdW-DF2": [-4.1, -3.5, -3.1], "optB88-vdW": [-2.5, -2.0, -1.9], "HSE06-D3(BJ)": [-3.7, -2.5, -2.3], "spread": [1.6, 1.5, 1.2]}}]}}, "notes_on_the_results": {"doubts": ["This is one patch of 1.5 nm² of one glass, whose sites differ from each other and from other patches'. It has a hollow about 5 Å deep. In r²SCAN+rVV10 its three water molecules gain 1.35, 1.05 and 0.44 eV in turn, so the last is too weakly bound to stay even in moist air, and the second would probably desorb in a hot, dry reactor."]}, "run_times": ["annealing of the layer with the learned potential PET-MAD and D3(BJ), 2 runs (165 to 181 atoms): 851 to 1,028 s each on 16 vCPUs (AMD EPYC).", "search for the precursor's poses on the layer with the learned potential PET-MAD and D3(BJ), 2 runs (171 to 187 atoms): 614 to 783 s each on 16 vCPUs (AMD EPYC).", "search for the precursor's reaction in the layer with the learned potential PET-MAD and D3(BJ), 7 runs (171 to 187 atoms): 2,100 to 4,045 s each on 16 vCPUs (AMD EPYC, Intel Xeon).", "r²SCAN+rVV10 relaxation of a molecule in the DFT code, with the learned potential PET-MAD choosing the steps, 4 runs (2 to 18 atoms): 15 to 104 s each on 8 vCPUs (AMD EPYC, Intel Xeon).", "r²SCAN+rVV10 single point of a molecule in the DFT code, with a search for lower electronic states, 4 runs (2 to 18 atoms): 16 to 652 s each on 8 vCPUs (AMD EPYC, Intel Xeon).", "r²SCAN+rVV10 relaxation, with the learned potential PET-MAD choosing the steps, 31 runs (153 to 187 atoms): 24 to 2,419 s each on 16 vCPUs (AMD EPYC, Intel Xeon).", "anneals by molecular dynamics, and relaxations with a learned potential, and not DFT, 10 runs (171 to 187 atoms): 73 to 241 s each on one shared H100.", "r²SCAN+rVV10 single point, with a search for lower electronic states, 19 runs (153 to 187 atoms): 174 to 945 s each on 16 vCPUs (AMD EPYC, Intel Xeon).", "r²SCAN+rVV10 held relaxation, with the learned potential PET-MAD choosing the steps, 2 runs (187 atoms): 904 to 1,257 s each on 16 vCPUs (AMD EPYC, Intel Xeon).", "r²SCAN+rVV10 search for a saddle in the DFT code, with the learned potential PET-MAD choosing the steps, 10 runs (171 to 187 atoms): 353 to 5,582 s each on 16 vCPUs (AMD EPYC, Intel Xeon).", "rev-vdW-DF2 single point, with a search for lower electronic states, 2 runs (165 to 181 atoms): 61 to 97 s each on 16 vCPUs (AMD EPYC).", "optB88-vdW single point, with a search for lower electronic states, 2 runs (165 to 181 atoms): 77 to 168 s each on 16 vCPUs (AMD EPYC, Intel Xeon).", "HSE06-D3(BJ) single point, with a search for lower electronic states (181 atoms): 29 s on one H100.", "rev-vdW-DF2 single point of a molecule in the DFT code, with a search for lower electronic states, 4 runs (2 to 18 atoms): 15 to 50 s each on 8 vCPUs (AMD EPYC, Intel Xeon).", "optB88-vdW single point of a molecule in the DFT code, with a search for lower electronic states, 4 runs (2 to 18 atoms): 11 to 52 s each on 8 vCPUs (AMD EPYC, Intel Xeon).", "HSE06-D3(BJ) single point of a molecule in the DFT code, with a search for lower electronic states (6 atoms): 16 s on one H200.", "HSE06-D3(BJ) single point of a molecule in the DFT code, with a search for lower electronic states, 2 runs (2 to 18 atoms): 14 to 79 s each on 8 vCPUs (AMD EPYC, Intel Xeon).", "HSE06-D3(BJ) single point of a molecule in the DFT code, with a search for lower electronic states (18 atoms): 22 s on 16 vCPUs (AMD EPYC).", "rev-vdW-DF2 single points on 8 structures in the DFT code, with a search for lower electronic states (187 atoms): 1,329 s on 16 vCPUs (AMD EPYC).", "optB88-vdW single points on 8 structures in the DFT code, with a search for lower electronic states (187 atoms): 4,160 s on 16 vCPUs (Intel Xeon).", "HSE06-D3(BJ) single points on 8 structures in the DFT code, with a search for lower electronic states (187 atoms): 5,187 s on 16 vCPUs (AMD EPYC).", "HSE06-D3(BJ) single point, with a search for lower electronic states (165 atoms): 429 s on 16 vCPUs (AMD EPYC).", "rev-vdW-DF2 single points on 9 structures in the DFT code, with a search for lower electronic states (171 atoms): 1,404 s on 16 vCPUs (AMD EPYC).", "optB88-vdW single points on 9 structures in the DFT code, with a search for lower electronic states (171 atoms): 1,117 s on 16 vCPUs (AMD EPYC).", "HSE06-D3(BJ) single points on 9 structures in the DFT code, with a search for lower electronic states (171 atoms): 5,041 s on 16 vCPUs (AMD EPYC).", "r²SCAN+rVV10 force constants by finite differences in the DFT code, 6 runs (165 to 171 atoms): 160 to 5,293 s each on 16 vCPUs (AMD EPYC, Intel Xeon).", "r²SCAN+rVV10 force constants by finite differences in the DFT code (6 atoms): 446 s on 8 vCPUs (AMD EPYC)."]}